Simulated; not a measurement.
{"step": "CH2N* → CH2* + N*", "face": "PtSi(011)", "about": "Part of a network of reactions for the thermal atomic layer deposition of PtSi on itself. The slab was cut from the crystal at rev-vdW-DF2's lattice (a = 5.657, b = 3.626, c = 5.967 Å), and is 8.2 Å thick, with its lowest 50% of atoms held and Si outermost. In rev-vdW-DF2 it had the lowest surface energy of 37 endings of 9 low-index faces that aren't polar, each in its smallest cell, at chemical potentials midway between those of the film's equilibria with its two neighbouring solids. In rev-vdW-DF2's tests of this slab with Cl, CO and an adatom, a finer k-mesh than the energies' moved an energy of adsorption by up to 0.02 eV (1.4%), and more held layers by 0.11 eV (9.7%), where the percentages are of those energies' mean size.", "method": "Plane-wave PAW DFT in our DFT code. rev-vdW-DF2 made the structures and vibrations, from starts that learned potentials proposed, and r²SCAN+rVV10, optB88-vdW and RPBE are single points on those structures. optB88-vdW is close kin to rev-vdW-DF2, so their agreement shows little, and RPBE has no dispersion, so it binds large fragments too weakly. A star marks what is adsorbed. Each fragment is alone in its cell on a clean face, where a film that grows is crowded and rough. Energies are electronic, with no zero-point energy unless they say so. The slab is Pt48Si48, with its lowest 48 atoms held, in a cell of 1.58 nm² by 25 Å, with a dipole correction. Its k-mesh is 2×2 shifted for structures and 2×2 shifted for energies, which are extrapolated from a Gaussian smearing of 0.2 eV. Each energy had a search for lower electronic states. rev-vdW-DF2's also tested for a magnet, and the other methods have spin only where it found one. Wavenumbers are with the slab held still, so by the reduced mass the stretch of a bond to one of its atoms is too low, by up to about half where that atom is much the lighter. Reactants and products are each at their lowest found, and apart, from runs that aren't among those timed here. Atoms count as bonded within 1.22 times the sum of their covalent radii plus 0.1 Å, and hollows of different stacking aren't told apart.", "search": "The learned potential PET-MAD began 18 scans and 40 guesses with the bonds half made, and refined the lowest, which it also tried at 24 other places. Another learned potential climbed from 32 copies of the lowest tops. DFT tried 3 of the lowest paths, and a lower one may exist. Moves between sites and conformers are taken to be faster than the step. One calculator jumped between all these structures, which is the likely cause of any warning on its trajectory's energy.", "known_errors": ["Against 15 barriers of small molecules on Ru, Rh, Ir and NiAl, derived from measurements (three are those of functionals that match molecular beams, one of them RPBE), the mean absolute error was 0.41 eV (46% of the mean size) in rev-vdW-DF2, 0.50 (55%) in r²SCAN+rVV10, 0.35 (39%) in optB88-vdW and 0.16 (18%) in RPBE. On average rev-vdW-DF2 put the 7 from the gas 0.56 eV (77%) too low, the 5 splittings on the surface 0.29 eV (31%) too low and the 3 recombinations 0.28 eV (22%) too high. In rev-vdW-DF2, 29 differences between them of over 0.2 eV (0.87 on average) were 58% off, and 86% had the right sign. So rev-vdW-DF2 missed our pass mark (0.2 eV and 25%, with differences under 50% off and 85% right in sign). RPBE met it. Trends between faces are barely tested. No measured case had a halogen, a precursor or a large ligand, or was on Mo or a silicide.", "A random 162 steps were searched again on PET-MAD alone, about three times as hard and from another seed. In rev-vdW-DF2 its top was over 0.1 eV lower (about 14% of a typical barrier) in 24, and that much higher in 11. Only 10 of the lower ones were converged saddles that lead to the products, and those were at most 0.5 eV lower.", "As a test of the program alone, VASP made r²SCAN+rVV10 single points on the same structures for 1099 steps of smaller fragments without spin. Its barriers differed from our DFT code's by a mean 0.004 eV (0.6% of their mean size), and by at most 0.03."], "outcome": "The top is a saddle that was converged on DFT's forces, with a negative curvature along its mode. DFT relaxations from its two sides gave the structures before and after it. Those could stop at 0.05 eV/Å, so either may be a shelf and no true minimum.", "top_above_the_reactants_eV": {"rev-vdW-DF2": 2.38, "r²SCAN+rVV10": 2.42, "optB88-vdW": 2.19, "RPBE": 2.44, "range": "0.25 eV, 11% of their mean size (0.23 eV without RPBE)"}, "reaction_energy_eV": {"rev-vdW-DF2": 1.21, "r²SCAN+rVV10": 1.11, "optB88-vdW": 1.17, "RPBE": 1.35, "range": "0.24 eV, 20% of their mean size (0.10 eV without RPBE)", "signs": "agree"}, "rates": {"about": "By transition-state theory, at kT/h over the highest in free energy of the top and the two sides, with no tunnelling, diffusion or count of equivalent paths. Where two fragments meet, a constant is per site, and is to be multiplied by both coverages. The adsorbate's atoms vibrate harmonically on a rigid slab, with imaginary modes and those under 50 cm⁻¹ raised to that, which understates the entropy of what is loosely bound.", "°C": [200, 300, 400], "forward": {"rev-vdW-DF2_zero_point_change_to_the_top_eV": -0.08, "rev-vdW-DF2_prefactor_over_the_top_at_300_°C_per_s": "1.1e+12", "log10_rate_constant_per_s": {"rev-vdW-DF2": [-12.4, -8.1, -5.1], "r²SCAN+rVV10": [-12.8, -8.5, -5.4], "optB88-vdW": [-10.5, -6.5, -3.7], "RPBE": [-13.2, -8.7, -5.6], "range": [2.7, 2.2, 1.9], "range_without_RPBE": [2.3, 2.0, 1.7]}}, "backward": {"rev-vdW-DF2_zero_point_change_to_the_top_eV": -0.05, "rev-vdW-DF2_prefactor_over_the_top_at_300_°C_per_s": "1.3e+13", "log10_rate_constant_per_s": {"rev-vdW-DF2": [1.2, 3.4, 4.9], "r²SCAN+rVV10": [-0.3, 2.1, 3.8], "optB88-vdW": [2.8, 4.6, 5.9], "RPBE": [1.9, 3.9, 5.3], "range": [3.1, 2.5, 2.1], "range_without_RPBE": [3.1, 2.5, 2.1]}}}, "in_rev-vdW-DF2": {"apart": {"CH2N*": "N to 1 Si", "CH2*": "C to 1 Pt and 1 Si", "N*": "N to 2 Si"}, "along_the_path": {"before": {"eV_against_the_top_on_the_structures_mesh": -1.05, "parting_C1–N4_Å": 1.48, "bonded": "C to 1 Si; N to 2 Si"}, "top": {"eV_against_the_top_on_the_structures_mesh": 0.0, "parting_C1–N4_Å": 2.35, "bonded": "C to 1 Si; N to 2 Si"}, "after": {"eV_against_the_top_on_the_structures_mesh": -1.63, "parting_C1–N4_Å": 3.16, "bonded": "C to 2 Si; N to 1 Pt and 2 Si"}}, "at_the_top": {"bonds_to_the_slab_Å": {"C1–Si(s)": [1.8], "N4–Si(s)": [1.72, 1.73]}, "own_bonds_Å": {"C1–H2": 1.09, "C1–H3": 1.09}, "bader_charge_e": -2.38, "bader_charges_e": {"C1": -0.77, "H2": 0.07, "H3": 0.06, "N4": -1.74}, "work_function_eV": {"clean": 5.07, "with_it": 4.96}, "largest_move_of_a_slab_atom_Å": 1.43, "wavenumbers_cm-1": "233i 133 144 346 531 627 644 708 756 1320 3024 3130", "structure_Å": "C1 0.00 0.00 2.32; H2 0.49 0.52 3.15; H3 -0.49 -0.95 2.58; N4 1.85 0.17 0.88; Si(s) 0.20 0.59 0.63; Si(s) 2.43 -0.77 -0.45"}}, "notes_on_the_results": {"doubts": ["N* moves an atom of the slab by 1.58 Å, so it doesn't simply lie on the face as that was cut.", "The top moves an atom of the slab by 1.43 Å, so it doesn't simply lie on the face as that was cut.", "The minimum just after the top lies 0.45 eV below the products apart, so the way back from there is that much higher."]}, "run_times": ["a search for a fragment's poses with the learned potential PET-MAD (100 atoms): 424 s on 16 vCPUs (Intel Xeon).", "a search for a step's saddles with the learned potential PET-MAD (100 atoms): 2,556 s on 16 vCPUs (Intel Xeon).", "rev-vdW-DF2 search for a saddle and its ends in our DFT code, with the learned potential PET-MAD choosing the steps (100 atoms): 1,221 s on 16 vCPUs (AMD EPYC).", "rev-vdW-DF2 relaxation of a slab in our DFT code (96 atoms): 43 s on 16 vCPUs (AMD EPYC).", "rev-vdW-DF2 single point on a slab in our DFT code, with a search for lower electronic states, 3 runs (96 to 100 atoms): 25 to 319 s each on 16 vCPUs (AMD EPYC).", "r²SCAN+rVV10 single point on a slab in our DFT code, with a search for lower electronic states, 2 runs (96 to 100 atoms): 137 to 152 s each on 16 vCPUs (AMD EPYC).", "optB88-vdW single point on a slab in our DFT code, with a search for lower electronic states, 2 runs (96 to 100 atoms): 42 to 65 s each on 16 vCPUs (AMD EPYC).", "RPBE single point on a slab in our DFT code, with a search for lower electronic states, 2 runs (96 to 100 atoms): 25 to 39 s each on 16 vCPUs (AMD EPYC).", "searches for saddles and their ends with a learned potential, and not DFT (100 atoms): 26 s on one shared H100.", "rev-vdW-DF2 force constants of an adsorbate by finite differences in our DFT code (100 atoms): 473 s on 16 vCPUs (AMD EPYC)."]}